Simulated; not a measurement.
{"property": "core-level binding energies and their shifts (XPS)", "molecule": "COS", "molecule_name": "carbonyl sulfide", "structure_from": "One conformer of a single free molecule, which r²SCAN+rVV10 in our DFT code relaxed from the learned potential OrbMol's. Some such vapours are largely dimers, and some of these compounds may never have been made.", "definition": "A binding energy is the energy that takes one electron out of that atom's core shell, with the other electrons relaxed and the nuclei held, as in the main line of an X-ray photoelectron spectrum (XPS). It counts from the vacuum level. A shift is this line less the other, so that a positive one is a higher binding energy. Its initial-state part is the change in the depth of the shell's Kohn–Sham level without a hole, and its final-state part is the rest, which is negative where the hole is better screened. Satellites, multiplets and vibrations are left out.", "method": "Plane-wave PAW DFT in VASP 6.6.1, in r²SCAN, HSE06, RPBE and PBEsol, all on that one structure, with a cutoff of 450 eV, real-space projectors, Gaussian smearing of 0.05 eV and a cube 13 Å wide, with the Coulomb kernel cut off. The PAW files are O, C and S_GW. Each energy is the difference of two self-consistent total energies, with and without the hole (ΔSCF). The hole is spherical and has no spin, and the rest of the core is frozen. The runs have no spin. The electron leaves the molecule. With a hole the bands' fillings are held, with few or no empty bands, so VASP's warnings of too few bands and of their order are expected. The energy is minimised until a step gains under 3 meV, or for at most 40 steps (twice, if those still gain over 30), in PBEsol from the ground state's orbitals, and then in each other functional from the last one's. That aims at the state which grows out of the ground state, though where the hole pulls an empty level down, electrons can drift into it. Charges are Bader's, from critic2, and count the hole's own. They're only a rough guide to a shift, since a hole makes its atom's basin swell, and the border between two atoms of one element moves easily.", "scale": "The calculation gives only differences, so each functional is made to match one measured line of each element, which no shift depends on: O 1s at 539.9 eV in H2O gas (as given by Ozaki et al., 2016); C 1s at 290.84 eV in CH4 gas (as given by Wang and Chong, 2025); S 2p3/2 at 170.2 eV in H2S gas (as given by Jolly, 1980).", "known_errors": "Our lab check was on free molecules. r²SCAN missed 90 measured shifts between two gases or two atoms of one by 0.14 eV on average, or 7% of their mean size (HSE06 by 0.16 eV, RPBE by 0.21 eV and PBEsol by 0.17 eV), and by 0.8 at most, and had the right sign in 86 of the 86 of 0.2 eV or more. That met our own marks. On the molecules by which we chose the PAW files, r²SCAN's shifts differed on average from those of all-electron PySCF, whose whole core relaxes, by 0.03 eV for O (2%; 8 molecules; 0.05 eV in the final-state part alone), 0.05 eV for C (1%; 10 molecules; 0.03 eV in the final-state part alone) and 0.29 eV for S (6%; 6 molecules; 0.05 eV in the final-state part alone). A line also depends on its structure: bonds 0.02 Å shorter moved one molecule's Hf 4f by 0.22 eV.", "second_code": "PySCF repeated the shifts on the same structures, also with a spherical hole that has no spin, but always in the line's own shell, and with the whole core relaxed. Its r²SCAN has all electrons, scalar relativity (X2C), and Dyall's triple-zeta basis, with its core functions on the hole's atom. That missed 84 of our check's measured shifts by 0.14 eV on average, or 7%, where VASP's r²SCAN missed them by 0.13. Its CCSD(T) correlates the valence of a Hartree–Fock state, in which our own script holds the hole as a fixed potential. It has no relativity, and def2-TZVP, which is uncontracted on the hole's atom. That missed 59 of our check's measured shifts by 0.07 eV on average, or 3%, where VASP's r²SCAN missed them by 0.10.", "lines": [{"line": "O 1s", "atom": "O1", "which_is": "O bonded to C", "atoms_like_it_with_itself": 1, "bond_lengths_ang": {"C": [1.16]}, "binding_energy_eV": {"r²SCAN": 540.43, "HSE06": 540.39, "RPBE": 540.27, "PBEsol": 540.42}, "shifts": [{"from": "free H2O's O bonded to 2 H", "eV": {"r²SCAN": 0.53, "HSE06": 0.5, "RPBE": 0.37, "PBEsol": 0.52}, "initial-state_part_in_r²SCAN_eV": 2.19, "final-state_part_in_r²SCAN_eV": -1.66}], "that_shift_in_PySCF": {"eV": {"r²SCAN": 0.52, "CCSD(T)": 0.47}}, "in_r²SCAN": {"bader_charge_without_and_with_the_hole_e": [-1.09, -0.6]}}, {"line": "C 1s", "atom": "C2", "which_is": "C bonded to O and S", "atoms_like_it_with_itself": 1, "bond_lengths_ang": {"O": [1.16], "S": [1.56]}, "binding_energy_eV": {"r²SCAN": 295.4, "HSE06": 295.68, "RPBE": 295.03, "PBEsol": 295.23}, "shifts": [{"from": "free CH4's C bonded to 4 H", "eV": {"r²SCAN": 4.56, "HSE06": 4.84, "RPBE": 4.19, "PBEsol": 4.39}, "initial-state_part_in_r²SCAN_eV": 4.91, "final-state_part_in_r²SCAN_eV": -0.35}], "that_shift_in_PySCF": {"eV": {"r²SCAN": 4.54, "CCSD(T)": 4.61}}, "in_r²SCAN": {"bader_charge_without_and_with_the_hole_e": [0.59, 0.0]}}, {"line": "S 2p3/2", "atom": "S3", "which_is": "S bonded to C", "atoms_like_it_with_itself": 1, "bond_lengths_ang": {"C": [1.56]}, "binding_energy_eV": {"r²SCAN": 170.69, "HSE06": 170.67, "RPBE": 170.58, "PBEsol": 170.7}, "shifts": [{"from": "free H2S's S bonded to 2 H", "eV": {"r²SCAN": 0.49, "HSE06": 0.47, "RPBE": 0.38, "PBEsol": 0.5}, "initial-state_part_in_r²SCAN_eV": 0.81, "final-state_part_in_r²SCAN_eV": -0.32}], "that_shift_in_PySCF": {"eV": {"r²SCAN": 0.47, "CCSD(T)": 0.35}}, "in_r²SCAN": {"bader_charge_without_and_with_the_hole_e": [0.51, 0.5]}}], "agreement_of_the_functionals": {"shifts_whose_sign_they_agree_on": 3, "shifts_whose_sign_they_disagree_on": 0, "their_mean_span": "0.31 eV, or 17% of the shifts' mean size"}, "structure": {"about": "In Å. The atoms with lines are numbered.", "atoms": ["O1 0.00 0.00 0.00", "C2 1.13 -0.27 -0.02", "S3 2.64 -0.64 -0.04"]}, "run_times": ["a molecule's ground state and core hole in PySCF, in r²SCAN, 3 runs (3 atoms): 31 to 44 s each on 16 vCPUs (AMD EPYC, Intel Xeon).", "a molecule's ground state and core hole in PySCF, in CCSD(T), 3 runs (3 atoms): 16 to 40 s each on 16 vCPUs (AMD EPYC)."]}